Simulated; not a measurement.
{"formula": "Sr2Co2P2N", "space_group": "C2/m", "property": "band gap", "method": {"name": "HSE06, without phonons or spin–orbit coupling", "program": "dft", "known_error": "In our tests HSE06 left no gap in two magnets that are measured to have one of about 1 eV or more."}, "notes": ["The calculation keeps the crystal's symmetry, so it could miss a gap that needs orbitals or charges to order, or atoms to pair.", "The remaining notes are on the crystal's structure and ground state.", "r²SCAN can give a metal moments that are too large, or that the real one lacks, and can choose the wrong order.", "r²SCAN puts the magnetic metals Cr, Fe and Co too low in energy beside many of their compounds, so this crystal's energy above the hull may be too high."], "caution": "The crystal's structure or ground state is in some doubt; see the notes after the results.", "structure": {"cell": {"a": 10.977, "b": 3.802, "c": 6.958, "beta": 122.97}, "sites": [["Sr", "4i", 0.4439, 0, 0.6923], ["Co", "4i", 0.1816, 0, 0.0618], ["P", "4i", 0.1949, 0, 0.7535], ["N", "2a", 0, 0, 0]], "relaxed_in": "r²SCAN", "starting_structure": "a calculated one from the Alexandria database"}, "values": {"band_gap_eV": 0.0}, "ground_state": {"method": "r²SCAN", "program": "dft", "energy_above_hull_meV_per_atom": 98, "band_gap_eV": 0.0, "magnetic_order": "antiferromagnetic"}, "notes_on_the_results": {"notes": ["The remaining notes are on the crystal's structure and ground state.", "Against the structure on which the magnetic orders were first compared, the lowest one's relaxation strains the crystal by up to 1.4%."]}, "run_times": {"this_property": ["HSE06 single point with band energies, 2 runs (14 atoms, 80 k-points, bands at 10 k-points, spin-polarised): 81 to 91 s each on 16 vCPUs (AMD EPYC).", "PBEsol+U single point, 4 runs (14 atoms, 15 k-points, spin-polarised): 9 to 13 s each on 4 vCPUs (AMD EPYC), summing to 42 s.", "PBEsol+U search for the lowest filling of the orbitals (14 atoms, 15 k-points, spin-polarised, light settings): 44 s on 4 vCPUs (AMD EPYC).", "Together these used 52 vCPU-minutes."]}}